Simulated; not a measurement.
{"formula": "Pb2As3O6Br", "space_group": "P2_1/m", "property": "surface energy and band edges", "of": {"face": "(1 0 2)", "termination": "Pb, with O at 0.30 Å beneath it as cut"}, "method": {"name": "r²SCAN on a slab, with HSE06 for the band edges that are marked so", "program": "dft", "known_error": "In our tests on ten faces, ionisation energies were on average 0.4 eV off in HSE06 and 0.8 in r²SCAN, and up to 1.1 and 1.7 too low (MgO), and seven faces' affinities 0.3 and 0.4 eV off on average, and up to 0.9 and 1.2; the surface energy is untested."}, "notes": ["The band edges are the crystal's own, and leave out the face's states in the gap.", "The cut breaks 6.6 Pb–O (2.38 to 2.86 Å) and 1.7 Pb–Br (3.33 Å) bonds per nm², besides 3.3 Pb–O (2.96 Å) contacts, for the two new faces together.", "The slab is bare and stoichiometric. A learned potential (PET-OMat) chose its cut and starting positions, from which r²SCAN relaxed it, with its middle held. A reconstruction may have been missed.", "The remaining notes are on the crystal's structure and ground state.", "The gap in r²SCAN is typically 20 to 30% too narrow, by our tests.", "With spin–orbit coupling a gap in r²SCAN is usually too narrow, so it needn't be nearer the real one than the gap without."], "structure": {"cell": {"a": 8.344, "b": 5.378, "c": 10.776, "beta": 107.48}, "sites": [["Pb", "2e", 0.0315, 0.25, 0.221], ["Pb", "2e", 0.157, 0.25, 0.6076], ["As", "2e", 0.6002, 0.25, 0.1845], ["As", "2e", 0.6037, 0.25, 0.8352], ["As", "2e", 0.7346, 0.25, 0.5831], ["O", "2e", 0.7655, 0.25, 0.7597], ["O", "2e", 0.7998, 0.25, 0.2977], ["O", "4f", 0.1185, 0.509, 0.4087], ["O", "4f", 0.4809, 0.0032, 0.7368], ["Br", "2e", 0.1919, 0.25, 0.9236]], "relaxed_in": "r²SCAN", "starting_structure": "a calculated one from the Materials Project", "slab": {"atoms": 120, "thickness_A": 19.1, "surface_cell": {"a": 5.38, "b": 22.42, "gamma": 90.0}}}, "values": {"surface_energy_J_per_m2": 0.33, "ionisation_energy_eV": 5.68, "electron_affinity_eV": 1.97, "ionisation_energy_hse06_eV": 6.09, "electron_affinity_hse06_eV": 1.72, "gap_at_face_eV": 2.22, "empty_surface_states_below_conduction_bottom_eV": 1.49, "tensile_surface_stress_averaged_over_directions_N_per_m": 0.2, "outer_atoms_move_out_from_slab_middle_A": {"Pb": -0.41}}, "ground_state": {"method": "r²SCAN", "program": "dft", "energy_above_hull_meV_per_atom": 0, "magnetic_order": "none"}, "notes_on_the_results": {"notes": ["The values leave out spin–orbit coupling, which takes the crystal's gap from 3.70 to 3.41 eV, and can move both band edges."]}, "run_times": {"this_property": ["The learned potential PET-OMat, first guess at the structure, which DFT may not use (24 atoms): 17 s on 4 vCPUs (AMD EPYC).", "The learned potential PET-OMat, screening and relaxations of candidate slabs, 3 runs: from 2.5 min (at most 128 atoms, 1 face) to 8.1 min (at most 128 atoms, 12 faces) on 16 vCPUs (Intel Xeon), summing to 15 min.", "r²SCAN relaxation in a fixed cell, 4 runs (cell with vacuum): from 17 s (48 atoms, 6 k-points, 8 steps) to 79 s (120 atoms, 3 k-points, 8 steps) on 16 vCPUs, summing to 3.1 min.", "r²SCAN single point, 6 runs (cell with vacuum): from 8 s (48 atoms, 6 k-points) to 31 s (120 atoms, 4 k-points) on 16 vCPUs, summing to 2.0 min.", "r²SCAN single point, 2 runs (24 atoms): 9 s (36 k-points) and 16 s (28 k-points) on 4 vCPUs.", "r²SCAN single point with band energies, 2 runs (cell with vacuum): 69 s (72 atoms, 12 k-points, bands at 22 k-points) and 1.7 min (120 atoms, 4 k-points, bands at 13 k-points) on 16 vCPUs.", "r²SCAN single point with band energies, 2 runs (24 atoms, bands at 1 k-point): 7 s (18 k-points) and 13 s (12 k-points) on 4 vCPUs.", "HSE06 single point with band energies (24 atoms, 12 k-points, bands at 3 k-points): 21 s on 16 vCPUs (AMD EPYC).", "HSE06 single point, 2 runs (cell with vacuum): 95 s (48 atoms, 6 k-points) and 3.4 min (72 atoms, 3 k-points) on 16 vCPUs (Intel Xeon).", "Together these used 7.6 vCPU-hours.", "These runs were for 2 cuts of its faces together."]}}